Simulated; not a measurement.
{"formula": "MgZrGaAl", "space_group": "Pmmm", "property": "Bader charges", "method": {"name": "r²SCAN, with Bader's analysis of the density", "program": "our DFT code", "known_error": "In our tests on over 100 crystals, our DFT code's and VASP's mean charges of an element differed by 0.01 e in the median, and by about 0.3 e at most, in perchlorates, where our DFT code's match a calculation with all the electrons."}, "notes": ["A Bader charge is not an oxidation state: in a salt it's usually smaller, and in an alloy it also counts how the atoms share the space.", "Our own script averages the atoms' charges, and gives any maximum of the density on a bond between two like atoms of a non-metal or metalloid to those atoms.", "Electrons between the atoms, as in an electride, count as an atom's unless the density has a maximum there."], "values": {"mean_charges_e": {"Mg": 1.51, "Zr": 0.76, "Ga": -1.47, "Al": -0.8}, "mean_basin_volumes_Å3": {"Mg": 6.0, "Zr": 18.5, "Ga": 25.2, "Al": 22.3}}, "structure": {"cell": {"a": 4.065, "b": 4.202, "c": 4.216}, "sites": [["Mg", "1a", 0, 0, 0], ["Zr", "1g", 0, 0.5, 0.5], ["Ga", "1f", 0.5, 0.5, 0], ["Al", "1d", 0.5, 0, 0.5]], "relaxed_in": "r²SCAN", "starting_structure": "a calculated one from the Alexandria database"}, "ground_state": {"method": "r²SCAN", "program": "our DFT code", "energy_above_hull_meV_per_atom": 41, "magnetic_order": "none"}, "run_times": {"this_property": ["Our DFT code, r²SCAN single point with Bader charges (4 atoms, 2,904 k-points): 20 s on 4 vCPUs (AMD EPYC)."]}}